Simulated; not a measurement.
{"step": "HCO* → CH* + O*", "face": "Rh(100)", "about": "Part of a network of reactions for the thermal atomic layer deposition of Rh on itself. The slab was cut from the crystal at rev-vdW-DF2's lattice (a = 3.811 Å), and is 7.6 Å thick, with its lowest 60% of atoms held. In rev-vdW-DF2 its surface energy is 14% above that of the lowest face that was tried, (111). In rev-vdW-DF2's tests of this slab with Cl, CO and an adatom, a finer k-mesh than the energies' moved an energy of adsorption by up to 0.01 eV (0.6%), a wider cell (where the site was the same) by 0.007 eV (0.4%), and more held layers by 0.02 eV (1.1%), where the percentages are of those energies' mean size.", "method": "Plane-wave PAW DFT in our DFT code. rev-vdW-DF2 made the structures and vibrations, from starts that learned potentials proposed, and r²SCAN+rVV10, optB88-vdW and RPBE are single points on those structures. optB88-vdW is close kin to rev-vdW-DF2, so their agreement shows little, and RPBE has no dispersion, so it binds large fragments too weakly. A star marks what is adsorbed. Each fragment is alone in its cell on a clean face, where a film that grows is crowded and rough. Energies are electronic, with no zero-point energy unless they say so. The slab is Rh80, with its lowest 48 atoms held, in a cell of 1.16 nm² by 22.5 Å, with a dipole correction. Its k-mesh is 2×2 shifted for structures and 3×3 for energies, which are extrapolated from a Gaussian smearing of 0.2 eV. Each energy had a search for lower electronic states. rev-vdW-DF2's also tested for a magnet, and the other methods have spin only where it found one. Wavenumbers are with the slab held still, so by the reduced mass the stretch of a bond to one of its atoms is too low, by up to about half where that atom is much the lighter. Reactants and products are each at their lowest found, and apart, from runs that aren't among those timed here. Atoms count as bonded within 1.22 times the sum of their covalent radii plus 0.1 Å, and hollows of different stacking aren't told apart.", "search": "The learned potential PET-MAD began 18 scans and 40 guesses with the bonds half made, and refined the lowest, which it also tried at 24 other places. Another learned potential climbed from 32 copies of the lowest tops. DFT tried 1 of the lowest paths, and a lower one may exist. Moves between sites and conformers are taken to be faster than the step. One calculator jumped between all these structures, which is the likely cause of any warning on its trajectory's energy.", "known_errors": ["Against 15 barriers of small molecules on Ru, Rh, Ir and NiAl, derived from measurements (three are those of functionals that match molecular beams, one of them RPBE), the mean absolute error was 0.41 eV (46% of the mean size) in rev-vdW-DF2, 0.50 (55%) in r²SCAN+rVV10, 0.35 (39%) in optB88-vdW and 0.16 (18%) in RPBE. On average rev-vdW-DF2 put the 7 from the gas 0.56 eV (77%) too low, the 5 splittings on the surface 0.29 eV (31%) too low and the 3 recombinations 0.28 eV (22%) too high. In rev-vdW-DF2, 29 differences between them of over 0.2 eV (0.87 on average) were 58% off, and 86% had the right sign. So rev-vdW-DF2 missed our pass mark (0.2 eV and 25%, with differences under 50% off and 85% right in sign). RPBE met it. Trends between faces are barely tested. No measured case had a halogen, a precursor or a large ligand, or was on Mo or a silicide.", "A random 162 steps were searched again on PET-MAD alone, about three times as hard and from another seed. In rev-vdW-DF2 its top was over 0.1 eV lower (about 14% of a typical barrier) in 24, and that much higher in 11. Only 10 of the lower ones were converged saddles that lead to the products, and those were at most 0.5 eV lower.", "As a test of the program alone, VASP made r²SCAN+rVV10 single points on the same structures for 1099 steps of smaller fragments without spin. Its barriers differed from our DFT code's by a mean 0.004 eV (0.6% of their mean size), and by at most 0.03."], "outcome": "The top is a saddle that was converged on DFT's forces, with a negative curvature along its mode. DFT relaxations from its two sides gave the structures before and after it. Those could stop at 0.05 eV/Å, so either may be a shelf and no true minimum.", "top_above_the_reactants_eV": {"rev-vdW-DF2": 1.05, "r²SCAN+rVV10": 1.1, "optB88-vdW": 1.02, "RPBE": 1.06, "range": "0.08 eV, 8% of their mean size (0.08 eV without RPBE)"}, "reaction_energy_eV": {"rev-vdW-DF2": -0.21, "r²SCAN+rVV10": -0.3, "optB88-vdW": -0.15, "RPBE": -0.12, "range": "0.18 eV, 92% of their mean size (0.15 eV without RPBE)", "signs": "agree"}, "rates": {"about": "By transition-state theory, at kT/h over the highest in free energy of the top and the two sides, with no tunnelling, diffusion or count of equivalent paths. Where two fragments meet, a constant is per site, and is to be multiplied by both coverages. The adsorbate's atoms vibrate harmonically on a rigid slab, with imaginary modes and those under 50 cm⁻¹ raised to that, which understates the entropy of what is loosely bound.", "°C": [200, 300, 400], "forward": {"rev-vdW-DF2_zero_point_change_to_the_top_eV": -0.05, "rev-vdW-DF2_prefactor_over_the_top_at_300_°C_per_s": "7.5e+12", "log10_rate_constant_per_s": {"rev-vdW-DF2": [2.2, 4.1, 5.5], "r²SCAN+rVV10": [1.7, 3.7, 5.1], "optB88-vdW": [2.5, 4.3, 5.6], "RPBE": [2.1, 4.0, 5.4], "range": [0.8, 0.6, 0.5], "range_without_RPBE": [0.8, 0.6, 0.5]}}, "backward": {"rev-vdW-DF2_zero_point_change_to_the_top_eV": 0.03, "rev-vdW-DF2_prefactor_over_the_top_at_300_°C_per_s": "2.8e+12", "log10_rate_constant_per_s": {"rev-vdW-DF2": [-1.2, 1.2, 2.8], "r²SCAN+rVV10": [-2.7, -0.1, 1.8], "optB88-vdW": [-0.3, 1.9, 3.5], "RPBE": [-0.4, 1.9, 3.4], "range": [2.4, 2.0, 1.7], "range_without_RPBE": [2.4, 2.0, 1.7]}}}, "in_rev-vdW-DF2": {"apart": {"HCO*": "C to 2 Rh; O to 2 Rh", "CH*": "C to 4 Rh", "O*": "O to 4 Rh"}, "along_the_path": {"before": {"eV_against_the_top_on_the_structures_mesh": -1.0, "parting_C1–O3_Å": 1.35, "bonded": "C to 2 Rh; O to 2 Rh"}, "top": {"eV_against_the_top_on_the_structures_mesh": 0.0, "parting_C1–O3_Å": 2.04, "bonded": "C to 2 Rh; O to 2 Rh"}, "after": {"eV_against_the_top_on_the_structures_mesh": -1.11, "parting_C1–O3_Å": 4.22, "bonded": "C to 4 Rh; O to 2 Rh"}}, "at_the_top": {"bonds_to_the_slab_Å": {"C1–Rh(s)": [1.91, 1.91], "O3–Rh(s)": [1.94, 1.94]}, "own_bonds_Å": {"C1–H2": 1.1}, "bader_charge_e": -0.78, "bader_charges_e": {"C1": -0.18, "H2": 0.12, "O3": -0.72}, "work_function_eV": {"clean": 5.37, "with_it": 5.32}, "d_band_centre_of_the_bonded_atoms_when_clean_eV": -1.69, "largest_move_of_a_slab_atom_Å": 0.13, "wavenumbers_cm-1": "391i 199 416 463 476 603 712 786 3013", "structure_Å": "C1 0.00 0.00 1.40; H2 -0.05 0.00 2.50; O3 -2.04 0.00 1.40; Rh(s) 0.42 -1.35 0.12; Rh(s) 0.42 1.35 0.12; Rh(s) -2.28 -1.42 0.11; Rh(s) -2.28 1.42 0.11"}}, "run_times": ["a search for a fragment's poses with the learned potential PET-MAD (83 atoms): 413 s on 16 vCPUs (Intel Xeon).", "a search for a step's saddles with the learned potential PET-MAD (83 atoms): 587 s on 16 vCPUs (AMD EPYC).", "rev-vdW-DF2 search for a saddle and its ends in our DFT code, with the learned potential PET-MAD choosing the steps (83 atoms): 914 s on 16 vCPUs (Intel Xeon).", "rev-vdW-DF2 relaxation of a slab in our DFT code (80 atoms): 67 s on 16 vCPUs (Intel Xeon).", "rev-vdW-DF2 single point on a slab in our DFT code, with a search for lower electronic states, 3 runs (80 to 83 atoms): 26 to 1,170 s each on 16 vCPUs (AMD EPYC, Intel Xeon).", "r²SCAN+rVV10 single point on a slab in our DFT code, with a search for lower electronic states, 2 runs (80 to 83 atoms): 309 to 630 s each on 16 vCPUs (Intel Xeon).", "optB88-vdW single point on a slab in our DFT code, with a search for lower electronic states, 2 runs (80 to 83 atoms): 98 to 247 s each on 16 vCPUs (Intel Xeon).", "RPBE single point on a slab in our DFT code, with a search for lower electronic states, 2 runs (80 to 83 atoms): 41 to 56 s each on 16 vCPUs (AMD EPYC, Intel Xeon).", "searches for saddles and their ends with a learned potential, and not DFT (83 atoms): 22 s on one shared H100.", "rev-vdW-DF2 force constants of an adsorbate by finite differences in our DFT code (83 atoms): 320 s on 16 vCPUs (AMD EPYC)."]}